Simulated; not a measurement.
{"formula": "Nb2F13", "space_group": "P-1", "property": "band gap", "method": {"name": "HSE06, without phonons or spin–orbit coupling", "program": "dft", "known_error": "We have no test on such magnets, and in our tests on 44 magnetic insulators of 3d metals HSE06 missed the measured gap by 0.7 eV on average."}, "notes": ["The least direct gap is taken within one spin.", "Coordinates of k are in the reciprocal axes of the conventional cell.", "The remaining notes are on the crystal's structure and ground state.", "r²SCAN+rVV10 can choose the wrong magnetic order, or give one to a crystal that really has none."], "caution": "The crystal's structure or ground state is in some doubt; see the notes after the results.", "values": {"band_gap_eV": 3.04, "gap_type": "indirect, but nearly direct", "valence_top_at": "zone-boundary point k = (0.5, 0.5, 0.5)", "conduction_bottom_at": "zone-boundary point k = (0.5, 0, 0.5)", "least_direct_gap_eV": 3.06, "least_direct_gap_at": "zone-boundary point k = (0, 0, 0.5)", "sizes_of_the_largest_moments_within_atomic_spheres_μB": {"F": 0.61}}, "structure": {"cell": {"a": 5.034, "b": 6.056, "c": 7.068, "alpha": 71.86, "beta": 86.47, "gamma": 79.97}, "sites": [["Nb", "2i", 0.1687, 0.8691, 0.3295], ["F", "1a", 0, 0, 0], ["F", "2i", 0.0395, 0.6239, 0.2887], ["F", "2i", 0.0642, 0.1981, 0.1793], ["F", "2i", 0.1904, 0.0852, 0.5212], ["F", "2i", 0.3445, 0.6729, 0.5556], ["F", "2i", 0.3798, 0.568, 0.9552], ["F", "2i", 0.4896, 0.8694, 0.1917]], "relaxed_in": "r²SCAN+rVV10", "starting_structure": "a calculated one from the Alexandria database"}, "ground_state": {"method": "r²SCAN+rVV10", "program": "dft", "energy_above_hull_meV_per_atom": 81, "band_gap_eV": 1.23, "magnetic_order": "ferromagnetic", "kind_of_order_is_decided_in_this_method": false}, "notes_on_the_results": {"notes": ["Both edges belong to the minority spin.", "The remaining notes are on the crystal's structure and ground state.", "The magnetic order is undecided, since the lowest states are too close to rank with confidence."]}, "run_times": {"this_property": ["HSE06 single point with band energies (15 atoms, 45 k-points, bands at 8 k-points, spin-polarised): 35 s on 16 vCPUs (AMD EPYC)."]}}